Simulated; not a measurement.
{"conductor": "NiSi2 (fluorite)", "space_group": "Fm-3m (225)", "shape": "a free-standing wire along [110]", "atoms_in_the_bare_cut's_repeat": "Ni2Si3", "nominal_diameter_nm_at_r²SCAN's_lattice": 0.47, "series": ["The wires of NiSi2 (fluorite) along [110]"], "about": "The ballistic conductance counts the channels that are open along the current, with the atoms at rest. It's the most that this perfect periodic structure could pass, with ideal contacts, and isn't a resistivity: a real line conducts far less once it's longer than a mean free path, and roughness can scatter its surface's states most.", "method": "Plane-wave PAW DFT in VASP, in r²SCAN, PBEsol and RPBE, at 450 eV, with the datasets Si and Ni, about 11 Å of vacuum and no dipole correction. The structure is r²SCAN's, and in PBEsol and RPBE it's scaled evenly to that method's own bulk volume, without being relaxed again. The self-consistent run, which gives the work function, has a Gaussian smearing of 0.06 eV, and k-points that span 60 Å or more. In its fixed potential we took the bands and their slopes at 73 k-points in r²SCAN, on a mesh that is 5 times as fine near the Fermi level. Our own script then continued each level linearly across its cell of that mesh, found the chemical potential at 300 K, and averaged the number of open channels over the electrons' energies. The bulk's values are calculated likewise, along the same direction. The nominal diameter and cross-section are those of a cylinder that holds the conductor's atoms at the bulk's mean volume for an atom. The excess energy is at 0 K, over as much of the bulk crystal as its atoms make, with the rest as Ni metal. That is a lower bound, as the conductor may form a richer compound before it can stand beside that element. 1 fΩ m² is 10⁻¹⁵ Ω m², and one quantum is 77.5 µS.", "structure_found_by": "Of the round cuts of about this diameter through the crystal, we took the one that breaks the fewest bonds for its girth and keeps near the formula, by a count of bonds and not by DFT. It keeps r²SCAN's bulk lattice along its axis, in the shortest repeat. PBEsol relaxed all its atoms, both as cut and from a shaken start with no symmetry. The shaken one ended no lower, to within 4 meV, so r²SCAN then relaxed the other. Longer repeats and other packings weren't searched, so it needn't be the lowest form, and a real wire might reconstruct or break up. r²SCAN's relaxation has 0.1 eV of smearing, and k-points that span 40 Å or more. With those it also tried a start with parallel moments and one with mixed signs. The cell is 0.008 eV lower with moments, so it was relaxed again with them, and the other methods start from those. Each method's final run also started from larger moments, whose state is taken, with no further relaxation, if it's over 3 meV lower. r²SCAN was also searched again with its final run's settings, from parallel and mixed moments, and the lowest settled state is taken if it's over 3 meV lower, in that method alone and with no further relaxation. Another magnetic order may be lower still.", "tests": "Our sums gave free electrons' exact conductance within 1% in one, two and three dimensions, but they can miscount at a node or a small gap, usually upwards, unless the mesh there is very fine. Several metals' bulk conductances are within about 1% of those that a second code, our DFT code, gave by another method, and CoSi's and CuAl2's within 3%. A finer mesh moved most tested bulks' by at most about 1%. In six wires, of Cu, Ru, Mo, NiAl, CoSi and NbAs, a cutoff of 600 eV, 5 Å more vacuum or denser k-points in the self-consistent run moved r²SCAN's conductance by at most 1.3%, its excess energy by 0.2% and its work function by 0.09 eV (2%). Two other settings matter more. ", "lab_check": "The conductance hasn't been checked against measurements. The work functions missed our check, on 24 clean faces of ten elements, in films of 1.5 nm or more, against Derry, Kern and Worth's recommended values (as arXiv:1902.07811 quotes them). On average r²SCAN's were 0.28 eV (5.9%) off, PBEsol's 0.20 eV (4.2%) and RPBE's 0.41 eV (8.7%), mostly too low, where our mark was 5%. Their changes between faces were 38 to 43% off, against a mark of 35%, though about 89% had the right sign.", "doubts": ["Some of these results are doubtful; see the notes after them."], "results": {"r²SCAN": {"ballistic_conductance_along": {"[110]": {"in_quanta_of_2e2_over_h": 2.49, "per_area_of_the_cross_section_per_fOhm_m2": 1.13, "the_bulk's_per_fOhm_m2": 0.551, "over_the_bulk's": 2.05, "quanta_with_the_chemical_potential_shifted_by_eV": {"-0.2": 3.19, "-0.1": 2.69, "+0.1": 2.23, "+0.2": 1.36}, "percent_in_the_up_spin": 21, "conductivity_over_the_bulk's_if_all_states_had_one_lifetime": 1.79}}, "density_of_states_at_the_chemical_potential_per_eV_and_atom_of_the_conductor": 0.542, "the_bulk's_density_of_states": 0.272, "work_function_eV": 4.58, "excess_energy_eV_per_atom": 1.202, "excess_energy_per_nominal_surface_J_m2": 1.73, "moments_in_the_atoms'_spheres_muB": {"least": 0.01, "most": 0.18, "sum": 0.34}}, "PBEsol": {"lengths_scaled_by": 1.0016, "ballistic_conductance_along": {"[110]": {"in_quanta_of_2e2_over_h": 3.0, "per_area_of_the_cross_section_per_fOhm_m2": 1.36, "the_bulk's_per_fOhm_m2": 0.584, "over_the_bulk's": 2.32, "quanta_with_the_chemical_potential_shifted_by_eV": {"-0.2": 3.32, "-0.1": 3.69, "+0.1": 1.73, "+0.2": 1.05}, "percent_in_the_up_spin": 36, "conductivity_over_the_bulk's_if_all_states_had_one_lifetime": 1.63}}, "density_of_states_at_the_chemical_potential_per_eV_and_atom_of_the_conductor": 0.891, "the_bulk's_density_of_states": 0.29, "work_function_eV": 4.59, "excess_energy_eV_per_atom": 1.269, "excess_energy_per_nominal_surface_J_m2": 1.82, "moments_in_the_atoms'_spheres_muB": {"least": 0.01, "most": 0.11, "sum": 0.21}}, "RPBE": {"lengths_scaled_by": 1.0172, "ballistic_conductance_along": {"[110]": {"in_quanta_of_2e2_over_h": 2.59, "per_area_of_the_cross_section_per_fOhm_m2": 1.14, "the_bulk's_per_fOhm_m2": 0.595, "over_the_bulk's": 1.91, "quanta_with_the_chemical_potential_shifted_by_eV": {"-0.2": 3.17, "-0.1": 3.33, "+0.1": 1.9, "+0.2": 1.06}, "percent_in_the_up_spin": 26, "conductivity_over_the_bulk's_if_all_states_had_one_lifetime": 1.36}}, "density_of_states_at_the_chemical_potential_per_eV_and_atom_of_the_conductor": 0.76, "the_bulk's_density_of_states": 0.3, "work_function_eV": 4.46, "excess_energy_eV_per_atom": 0.946, "excess_energy_per_nominal_surface_J_m2": 1.31, "moments_in_the_atoms'_spheres_muB": {"least": 0.01, "most": 0.16, "sum": 0.3}}}, "agreement_on_the_conductance_per_area": {"[110]": {"range_across_methods_as_percent_of_their_mean": 19, "it_is": "above the bulk's in every method"}}, "inside_the_wire": {"about": "In r²SCAN. The shares of the conductance along [110] weigh each state by its projections on the atoms' spheres, which favour d orbitals.", "a_bond_joins_atoms_of_the_ideal_cut_within_A": 2.8, "percent_of_the_bulk's_bonds_lost": 52, "mean_change_in_a_bond's_length_percent": -6.1, "widest_distance_across_between_nuclei_A": 4.2, "percent_of_atoms_that_lost_a_bond": 100, "percent_of_the_conductance_on_those": 100}, "structure_in_r²SCAN": {"repeat_A": [[3.8064, 0.0, 0.0]], "currents'_directions": {"[110]": [1.0, 0.0, 0.0]}, "atoms_A": [["Si", 1.903, 3.879, 7.475], ["Ni", 0.0, 2.804, 6.739], ["Si", 0.0, 5.022, 6.363], ["Ni", 1.903, 5.962, 6.857], ["Si", 1.903, 1.831, 6.34]], "their_moments_muB": [0.04, 0.05, 0.0, 0.14, 0.01]}, "notes_on_the_results": {"doubts": ["It has moments in r²SCAN, unlike the bulk in these runs. r²SCAN tends to overestimate a metal's moments, so they may be too large or spurious.", "Its moments gain only 8 meV, on few k-points, and weren't checked on denser ones, which removed some such gains in other wires."]}, "run_times": ["r²SCAN relaxation of a bulk crystal, in VASP, 4 runs (1 to 3 atoms): 15 to 55 s each on 16 vCPUs (AMD EPYC, Intel Xeon).", "r²SCAN bands of a bulk crystal, in VASP (3 atoms): 272 s on 32 vCPUs (AMD EPYC).", "PBEsol relaxation of a bulk crystal, in VASP, 4 runs (1 to 3 atoms): 10 to 131 s each on 16 vCPUs (AMD EPYC, Intel Xeon).", "PBEsol bands of a bulk crystal, in VASP (3 atoms): 109 s on 32 vCPUs (AMD EPYC).", "RPBE relaxation of a bulk crystal, in VASP, 4 runs (1 to 3 atoms): 12 to 18 s each on 16 vCPUs (AMD EPYC, Intel Xeon).", "RPBE bands of a bulk crystal, in VASP (3 atoms): 127 s on 32 vCPUs (AMD EPYC).", "PBEsol relaxation of a wire, in VASP, 2 runs (5 atoms): 89 to 96 s each on 16 vCPUs (Intel Xeon).", "r²SCAN relaxation of a wire, in VASP, 2 runs (5 atoms): 70 to 108 s each on 16 vCPUs (AMD EPYC, Intel Xeon).", "r²SCAN single point of a wire, in VASP, 5 runs (5 atoms): 92 to 152 s each on 16 vCPUs (AMD EPYC, Intel Xeon).", "r²SCAN bands of a wire, in VASP (5 atoms): 577 s on 16 vCPUs (Intel Xeon).", "r²SCAN single point of a bulk crystal, in VASP, 2 runs (1 to 3 atoms): 51 to 157 s each on 16 vCPUs (AMD EPYC, Intel Xeon).", "PBEsol bands of a wire, in VASP (5 atoms): 366 s on 16 vCPUs (AMD EPYC).", "PBEsol single point of a wire, in VASP (5 atoms): 29 s on 16 vCPUs (Intel Xeon).", "PBEsol single point of a bulk crystal, in VASP, 2 runs (1 to 3 atoms): 25 to 83 s each on 16 vCPUs (AMD EPYC).", "RPBE bands of a wire, in VASP (5 atoms): 310 s on 16 vCPUs (AMD EPYC).", "RPBE single point of a wire, in VASP (5 atoms): 74 s on 16 vCPUs (AMD EPYC).", "RPBE single point of a bulk crystal, in VASP, 2 runs (1 to 3 atoms): 23 to 55 s each on 16 vCPUs (AMD EPYC, Intel Xeon)."]}